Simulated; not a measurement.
{"material": "amorphous B₀.₇Sr₀.₃O₁.₃₅ on GaN", "family": "amorphous insulators on GaN and silicon carbide", "design": {"channel": "GaN", "host": "B", "guest": "Sr", "share": 0.3, "nitrogen": 0}, "what": "one periodic stack of amorphous B₀.₇Sr₀.₃O₁.₃₅ and GaN(0001), with two interfaces", "formula": "Ga120Sr16B38H18N120O82", "method": "Quenched from the melt with the learned potential PET-MAD, and partly relaxed in r²SCAN with the channel's inner planes held. The barriers use this stack's line-up, HSE06 edges for the channel, and dielectric-dependent PBE0 edges for the vibrating glass. The channel is two mirrored halves, whose backs are capped with hydrogen and face each other across a gap.", "check_against_measurements": {"summary": "Barriers for holes were compared with 18 photoemission values from three groups, mostly of simple oxides on GaN. A change of insulator within one group's values was 0.63 eV off, against 1.03 eV for predicting no change, but among the metal oxides alone it was hardly better than predicting no change. Barriers for electrons failed the same check (1.6 eV off, no better than no change), and oxynitrides, the interface's own dipole and the other properties are unchecked.", "properties": {"barrier for holes": {"bar": "missed, with an error in a change of 0.63 eV, where 0.5 was allowed and predicting no change gives 1.03", "least_change_taken_as_resolved": "0.65 eV"}}, "failed": {"barrier for electrons": "an error in a change of 1.63 eV, against a bar of 0.50 and 1.60 for predicting no change"}}, "known_limit": "Against 12 measured cases on GaN and SiC, ten of this method's conduction edges were within about 0.8 eV, as often high as low. MgO's was about 3 eV too low, and that of an oxide of Al and Ti 1.5 eV too high. So a change in the barrier for electrons between insulators was no better than predicting none.", "caveats": ["By our own rule, a cell is partly crystallised if its cations' strongest Bragg peak is over half a perfect crystal's. Glassy ones have 0.15 to 0.4 of it, and some lie between.", "The hybrid's gaps of these glasses can miss those of real films by about 2 eV either way. Silica's is 9.9 eV against a measured 8.9 (Afanas'ev and Stesmans, 2000), and MgO's barriers on GaN are 2.3 eV for holes and 0.1 for electrons, against a measured 1.2 and 2.8 (Supardan and colleagues, 2019)."], "quench_ps": 14.1, "partly_crystallised": false, "strongest_bragg_peak_of_the_cations": 0.141, "barriers_ev": {"electrons": 2.846, "holes": 1.928}, "r2scan_gap_at_one_k_point_ev": 1.84, "largest_force_left_ev_angstrom": 0.282, "structure_from_learned_potential": {"lattice_angstrom": [[9.567, 5.524, 0.0], [-9.567, 5.524, 0.0], [0.0, 0.0, 49.094]], "sites_fractional": [["Ga", 0.0013, 0.5014, 0.5701], ["Ga", 0.168, 0.8352, 0.57], ["Ga", 0.0061, 0.9965, 0.5718], ["Ga", 0.1597, 0.3284, 0.5706], ["Ga", 0.3349, 0.669, 0.5706], ["Ga", 0.3404, 0.1688, 0.5724], ["Ga", 0.4936, 0.4989, 0.5729], ["Ga", 0.6665, 0.8319, 0.5721], ["Ga", 0.4989, 0.996, 0.5713], ["Ga", 0.6645, 0.326, 0.5713], ["Ga", 0.8379, 0.66, 0.573], ["Ga", 0.834, 0.1698, 0.57], ["N", 0.1685, 0.6686, 0.558], ["N", 0.3363, 0.0015, 0.5581], ["N", 0.1711, 0.1663, 0.5592], ["N", 0.3269, 0.4978, 0.5583], ["N", 0.5019, 0.8319, 0.5567], ["N", 0.504, 0.3376, 0.559], ["N", 0.6689, 0.6636, 0.5609], ["N", 0.8379, 0.0012, 0.5605], ["N", 0.6649, 0.1613, 0.5579], ["N", 0.8296, 0.492, 0.5583], ["N", 0.9971, 0.8282, 0.5576], ["N", 0.998, 0.3345, 0.557], ["Ga", 0.1675, 0.6672, 0.5183], ["Ga", 0.3341, 0.0005, 0.5186], ["Ga", 0.1678, 0.1665, 0.519], ["Ga", 0.3326, 0.5, 0.5187], ["Ga", 0.5002, 0.8334, 0.518], ["Ga", 0.5006, 0.3342, 0.5191], ["Ga", 0.6671, 0.6659, 0.5198], ["Ga", 0.8339, 0.9997, 0.5193], ["Ga", 0.666, 0.1658, 0.5183], ["Ga", 0.8325, 0.4989, 0.5186], ["Ga", 0.9992, 0.8323, 0.5184], ["Ga", 0.0, 0.3339, 0.5178], ["N", 0.0, 0.5, 0.5056], ["N", 0.1667, 0.8333, 0.5056], ["N", 0.0, 0.0, 0.5056], ["N", 0.1667, 0.3333, 0.5056], ["N", 0.3333, 0.6667, 0.5056], ["N", 0.3333, 0.1667, 0.5056], ["N", 0.5, 0.5, 0.5056], ["N", 0.6667, 0.8333, 0.5056], ["N", 0.5, 0.0, 0.5056], ["N", 0.6667, 0.3333, 0.5056], ["N", 0.8333, 0.6667, 0.5056], ["N", 0.8333, 0.1667, 0.5056], ["Ga", 0.0, 0.5, 0.4657], ["Ga", 0.1667, 0.8333, 0.4657], ["Ga", 0.0, 0.0, 0.4657], ["Ga", 0.1667, 0.3333, 0.4657], ["Ga", 0.3333, 0.6667, 0.4657], ["Ga", 0.3333, 0.1667, 0.4657], ["Ga", 0.5, 0.5, 0.4657], ["Ga", 0.6667, 0.8333, 0.4657], ["Ga", 0.5, 0.0, 0.4657], ["Ga", 0.6667, 0.3333, 0.4657], ["Ga", 0.8333, 0.6667, 0.4657], ["Ga", 0.8333, 0.1667, 0.4657], ["N", 0.1667, 0.6667, 0.4527], ["N", 0.3333, 1.0, 0.4527], ["N", 0.1667, 0.1667, 0.4527], ["N", 0.3333, 0.5, 0.4527], ["N", 0.5, 0.8333, 0.4527], ["N", 0.5, 0.3333, 0.4527], ["N", 0.6667, 0.6667, 0.4527], ["N", 0.8333, 1.0, 0.4527], ["N", 0.6667, 0.1667, 0.4527], ["N", 0.8333, 0.5, 0.4527], ["N", 0.0, 0.8333, 0.4527], ["N", 1.0, 0.3333, 0.4527], ["Ga", 0.1667, 0.6667, 0.4128], ["Ga", 0.3333, 1.0, 0.4128], ["Ga", 0.1667, 0.1667, 0.4128], ["Ga", 0.3333, 0.5, 0.4128], ["Ga", 0.5, 0.8333, 0.4128], ["Ga", 0.5, 0.3333, 0.4128], ["Ga", 0.6667, 0.6667, 0.4128], ["Ga", 0.8333, 1.0, 0.4128], ["Ga", 0.6667, 0.1667, 0.4128], ["Ga", 0.8333, 0.5, 0.4128], ["Ga", 0.0, 0.8333, 0.4128], ["Ga", 1.0, 0.3333, 0.4128], ["N", 0.0, 0.5, 0.3998], ["N", 0.1667, 0.8333, 0.3998], ["N", 0.0, 0.0, 0.3998], ["N", 0.1667, 0.3333, 0.3998], ["N", 0.3333, 0.6667, 0.3998], ["N", 0.3333, 0.1667, 0.3998], ["N", 0.5, 0.5, 0.3998], ["N", 0.6667, 0.8333, 0.3998], ["N", 0.5, 0.0, 0.3998], ["N", 0.6667, 0.3333, 0.3998], ["N", 0.8333, 0.6667, 0.3998], ["N", 0.8333, 0.1667, 0.3998], ["Ga", 0.0, 0.5, 0.3599], ["Ga", 0.1667, 0.8333, 0.3599], ["Ga", 0.0, 0.0, 0.3599], ["Ga", 0.1667, 0.3333, 0.3599], ["Ga", 0.3333, 0.6667, 0.3599], ["Ga", 0.3333, 0.1667, 0.3599], ["Ga", 0.5, 0.5, 0.3599], ["Ga", 0.6667, 0.8333, 0.3599], ["Ga", 0.5, 0.0, 0.3599], ["Ga", 0.6667, 0.3333, 0.3599], ["Ga", 0.8333, 0.6667, 0.3599], ["Ga", 0.8333, 0.1667, 0.3599], ["N", 0.1667, 0.6667, 0.3469], ["N", 0.3333, 1.0, 0.3469], ["N", 0.1667, 0.1667, 0.3469], ["N", 0.3333, 0.5, 0.3469], ["N", 0.5, 0.8333, 0.3469], ["N", 0.5, 0.3333, 0.3469], ["N", 0.6667, 0.6667, 0.3469], ["N", 0.8333, 1.0, 0.3469], ["N", 0.6667, 0.1667, 0.3469], ["N", 0.8333, 0.5, 0.3469], ["N", 0.0, 0.8333, 0.3469], ["N", 1.0, 0.3333, 0.3469], ["H", 0.3333, 1.0, 0.3261], ["H", 0.1667, 0.1667, 0.3261], ["H", 0.3333, 0.5, 0.3261], ["H", 0.5, 0.8333, 0.3261], ["H", 0.6667, 0.6667, 0.3261], ["H", 0.6667, 0.1667, 0.3261], ["H", 0.8333, 0.5, 0.3261], ["H", 0.0, 0.8333, 0.3261], ["H", 1.0, 0.3333, 0.3261], ["Ga", 0.0077, 0.5048, 0.9982], ["Ga", 0.1625, 0.8324, 0.9997], ["Ga", 0.9976, 0.0031, 0.0019], ["Ga", 0.1653, 0.3321, 0.001], ["Ga", 0.3307, 0.664, 0.9995], ["Ga", 0.3361, 0.1619, 0.0018], ["Ga", 0.5042, 0.4933, 0.9947], ["Ga", 0.6673, 0.8339, 0.0005], ["Ga", 0.4952, 0.9991, 0.0001], ["Ga", 0.6769, 0.3318, 1.0], ["Ga", 0.8367, 0.6685, 0.9987], ["Ga", 0.8362, 0.1701, 0.0023], ["N", 0.1677, 0.6695, 0.0135], ["N", 0.329, 0.993, 0.0143], ["N", 0.1685, 0.1657, 0.0133], ["N", 0.3373, 0.4972, 0.0114], ["N", 0.4992, 0.8323, 0.0118], ["N", 0.507, 0.3308, 0.0123], ["N", 0.6664, 0.6644, 0.0111], ["N", 0.8317, 0.0016, 0.0144], ["N", 0.6662, 0.1618, 0.0136], ["N", 0.8396, 0.5037, 0.0122], ["N", 0.9973, 0.8368, 0.0133], ["N", 0.0017, 0.337, 0.0138], ["Ga", 0.1667, 0.667, 0.0527], ["Ga", 0.3324, 0.9984, 0.0533], ["Ga", 0.1671, 0.1665, 0.0532], ["Ga", 0.3351, 0.4999, 0.0517], ["Ga", 0.4995, 0.8332, 0.0523], ["Ga", 0.5017, 0.3342, 0.0521], ["Ga", 0.6662, 0.6652, 0.0516], ["Ga", 0.8329, 0.0, 0.0537], ["Ga", 0.6661, 0.1661, 0.0531], ["Ga", 0.8349, 0.5009, 0.0522], ["Ga", 0.9997, 0.8333, 0.0529], ["Ga", 0.0006, 0.3349, 0.0532], ["N", 0.0, 0.5, 0.0659], ["N", 0.1667, 0.8333, 0.0659], ["N", 0.0, 0.0, 0.0659], ["N", 0.1667, 0.3333, 0.0659], ["N", 0.3333, 0.6667, 0.0659], ["N", 0.3333, 0.1667, 0.0659], ["N", 0.5, 0.5, 0.0659], ["N", 0.6667, 0.8333, 0.0659], ["N", 0.5, 0.0, 0.0659], ["N", 0.6667, 0.3333, 0.0659], ["N", 0.8333, 0.6667, 0.0659], ["N", 0.8333, 0.1667, 0.0659], ["Ga", 0.0, 0.5, 0.1058], ["Ga", 0.1667, 0.8333, 0.1058], ["Ga", 0.0, 0.0, 0.1058], ["Ga", 0.1667, 0.3333, 0.1058], ["Ga", 0.3333, 0.6667, 0.1058], ["Ga", 0.3333, 0.1667, 0.1058], ["Ga", 0.5, 0.5, 0.1058], ["Ga", 0.6667, 0.8333, 0.1058], ["Ga", 0.5, 0.0, 0.1058], ["Ga", 0.6667, 0.3333, 0.1058], ["Ga", 0.8333, 0.6667, 0.1058], ["Ga", 0.8333, 0.1667, 0.1058], ["N", 0.1667, 0.6667, 0.1188], ["N", 0.3333, 1.0, 0.1188], ["N", 0.1667, 0.1667, 0.1188], ["N", 0.3333, 0.5, 0.1188], ["N", 0.5, 0.8333, 0.1188], ["N", 0.5, 0.3333, 0.1188], ["N", 0.6667, 0.6667, 0.1188], ["N", 0.8333, 1.0, 0.1188], ["N", 0.6667, 0.1667, 0.1188], ["N", 0.8333, 0.5, 0.1188], ["N", 0.0, 0.8333, 0.1188], ["N", 1.0, 0.3333, 0.1188], ["Ga", 0.1667, 0.6667, 0.1587], ["Ga", 0.3333, 1.0, 0.1587], ["Ga", 0.1667, 0.1667, 0.1587], ["Ga", 0.3333, 0.5, 0.1587], ["Ga", 0.5, 0.8333, 0.1587], ["Ga", 0.5, 0.3333, 0.1587], ["Ga", 0.6667, 0.6667, 0.1587], ["Ga", 0.8333, 1.0, 0.1587], ["Ga", 0.6667, 0.1667, 0.1587], ["Ga", 0.8333, 0.5, 0.1587], ["Ga", 0.0, 0.8333, 0.1587], ["Ga", 1.0, 0.3333, 0.1587], ["N", 0.0, 0.5, 0.1717], ["N", 0.1667, 0.8333, 0.1717], ["N", 0.0, 0.0, 0.1717], ["N", 0.1667, 0.3333, 0.1717], ["N", 0.3333, 0.6667, 0.1717], ["N", 0.3333, 0.1667, 0.1717], ["N", 0.5, 0.5, 0.1717], ["N", 0.6667, 0.8333, 0.1717], ["N", 0.5, 0.0, 0.1717], ["N", 0.6667, 0.3333, 0.1717], ["N", 0.8333, 0.6667, 0.1717], ["N", 0.8333, 0.1667, 0.1717], ["Ga", 0.0, 0.5, 0.2116], ["Ga", 0.1667, 0.8333, 0.2116], ["Ga", 0.0, 0.0, 0.2116], ["Ga", 0.1667, 0.3333, 0.2116], ["Ga", 0.3333, 0.6667, 0.2116], ["Ga", 0.3333, 0.1667, 0.2116], ["Ga", 0.5, 0.5, 0.2116], ["Ga", 0.6667, 0.8333, 0.2116], ["Ga", 0.5, 0.0, 0.2116], ["Ga", 0.6667, 0.3333, 0.2116], ["Ga", 0.8333, 0.6667, 0.2116], ["Ga", 0.8333, 0.1667, 0.2116], ["N", 0.1667, 0.6667, 0.2246], ["N", 0.3333, 1.0, 0.2246], ["N", 0.1667, 0.1667, 0.2246], ["N", 0.3333, 0.5, 0.2246], ["N", 0.5, 0.8333, 0.2246], ["N", 0.5, 0.3333, 0.2246], ["N", 0.6667, 0.6667, 0.2246], ["N", 0.8333, 1.0, 0.2246], ["N", 0.6667, 0.1667, 0.2246], ["N", 0.8333, 0.5, 0.2246], ["N", 0.0, 0.8333, 0.2246], ["N", 1.0, 0.3333, 0.2246], ["H", 0.3333, 1.0, 0.2454], ["H", 0.1667, 0.1667, 0.2454], ["H", 0.3333, 0.5, 0.2454], ["H", 0.5, 0.8333, 0.2454], ["H", 0.6667, 0.6667, 0.2454], ["H", 0.6667, 0.1667, 0.2454], ["H", 0.8333, 0.5, 0.2454], ["H", 0.0, 0.8333, 0.2454], ["H", 1.0, 0.3333, 0.2454], ["O", 0.4223, 0.7459, 0.905], ["O", 0.0315, 0.9764, 0.6086], ["O", 0.7965, 0.2661, 0.9222], ["O", 0.6405, 0.8637, 0.7907], ["B", 0.4007, 0.7875, 0.6964], ["B", 0.4337, 0.1123, 0.9513], ["B", 0.956, 0.1141, 0.8413], ["B", 0.4498, 0.432, 0.6301], ["O", 0.1873, 0.8745, 0.7562], ["O", 0.4724, 0.3204, 0.6833], ["O", 0.1454, 0.3783, 0.7228], ["B", 0.2239, 0.8196, 0.7784], ["Sr", 0.3293, 0.9046, 0.6516], ["O", 0.3588, 0.7684, 0.7254], ["O", 0.3268, 0.9136, 0.855], ["Sr", 0.1437, 0.9636, 0.8381], ["B", 0.3598, 0.725, 0.7509], ["B", 0.5002, 0.6068, 0.7454], ["O", 0.7461, 0.3294, 0.965], ["O", 0.0527, 0.5164, 0.9616], ["O", 0.1248, 0.8259, 0.963], ["O", 0.9523, 0.8095, 0.7691], ["O", 0.5045, 0.491, 0.7554], ["O", 0.7342, 0.6234, 0.8871], ["O", 0.9724, 0.7893, 0.8751], ["B", 0.0111, 0.7466, 0.6643], ["O", 0.5051, 0.9607, 0.6085], ["O", 0.0288, 0.0025, 0.8975], ["O", 0.419, 0.4185, 0.8421], ["O", 0.8541, 0.9154, 0.6731], ["B", 0.9589, 0.0475, 0.9137], ["O", 0.5928, 0.6908, 0.7256], ["O", 0.6668, 0.4255, 0.739], ["O", 0.1846, 0.8268, 0.8036], ["O", 0.4007, 0.6274, 0.7571], ["O", 0.8444, 0.4268, 0.7107], ["Sr", 0.1041, 0.9783, 0.7058], ["O", 0.319, 0.0705, 0.6841], ["O", 0.5536, 0.3973, 0.6294], ["Sr", 0.3132, 0.2902, 0.9341], ["O", 0.4825, 0.1716, 0.6494], ["Sr", 0.7658, 0.0774, 0.6867], ["B", 0.3826, 0.3821, 0.6823], ["O", 0.0004, 0.804, 0.9229], ["O", 0.0896, 0.2857, 0.6062], ["O", 0.6186, 0.8235, 0.6082], ["O", 0.4386, 0.5073, 0.6983], ["B", 0.998, 0.8613, 0.8991], ["O", 0.9648, 0.2082, 0.8566], ["O", 0.4922, 0.7373, 0.8312], ["O", 0.3083, 0.2043, 0.8556], ["O", 0.6937, 0.8691, 0.963], ["O", 0.3649, 0.4106, 0.6524], ["B", 0.9794, 0.2714, 0.6219], ["O", 0.9506, 0.0198, 0.8256], ["Sr", 0.8727, 0.9997, 0.7749], ["O", 0.8232, 0.9527, 0.9226], ["B", 0.97, 0.6039, 0.6203], ["O", 0.7407, 0.2374, 0.6513], ["O", 0.3027, 0.6882, 0.6795], ["O", 0.8435, 0.2233, 0.6089], ["O", 0.3013, 0.7531, 0.7731], ["O", 0.5132, 0.4606, 0.959], ["B", 0.7955, 0.7773, 0.6731], ["O", 0.0166, 0.5223, 0.6075], ["Sr", 0.09, 0.127, 0.6514], ["O", 0.7784, 0.1121, 0.7413], ["B", 0.9999, 0.7724, 0.9505], ["B", 0.2911, 0.6391, 0.901], ["B", 0.6373, 0.504, 0.7551], ["O", 0.9997, 0.2877, 0.6485], ["B", 0.3916, 0.34, 0.867], ["O", 0.6431, 0.2615, 0.6092], ["O", 0.3658, 0.7146, 0.6083], ["O", 0.3082, 0.6551, 0.9627], ["B", 0.8167, 0.9419, 0.951], ["Sr", 0.2426, 0.676, 0.8333], ["O", 0.5124, 0.9041, 0.6881], ["B", 0.4217, 0.186, 0.6732], ["Sr", 0.6776, 0.4372, 0.925], ["O", 0.9155, 0.5948, 0.7475], ["O", 0.0155, 0.2536, 0.7843], ["O", 0.0846, 0.7676, 0.6884], ["Sr", 0.578, 0.9884, 0.921], ["O", 0.2836, 0.2348, 0.8065], ["O", 0.8625, 0.7027, 0.668], ["O", 0.2481, 0.5722, 0.8763], ["B", 0.873, 0.668, 0.7627], ["B", 0.7366, 0.237, 0.625], ["O", 0.0147, 0.6353, 0.647], ["O", 0.9502, 0.0291, 0.9635], ["B", 0.8062, 0.2716, 0.9491], ["B", 1.0, 0.1885, 0.9533], ["B", 0.0883, 0.9128, 0.7618], ["O", 0.1839, 0.5767, 0.9213], ["O", 0.0107, 0.1496, 0.7014], ["B", 0.3334, 0.2841, 0.8304], ["O", 0.0672, 0.4693, 0.8104], ["B", 0.5029, 0.2489, 0.6246], ["B", 0.452, 0.9727, 0.8634], ["O", 0.5756, 0.0281, 0.8714], ["O", 0.8962, 0.5405, 0.8814], ["Sr", 0.7265, 0.4429, 0.6705], ["O", 0.1646, 0.8533, 0.6071], ["Sr", 0.2458, 0.3043, 0.7617], ["O", 0.1065, 0.0393, 0.756], ["O", 0.8721, 0.1992, 0.9624], ["B", 0.5674, 0.801, 0.8109], ["O", 0.4217, 0.4841, 0.6076], ["O", 0.8199, 0.3465, 0.7574], ["O", 0.4887, 0.034, 0.9634], ["B", 0.1273, 0.2757, 0.7057], ["B", 0.5007, 0.833, 0.6095], ["B", 0.5628, 0.6272, 0.6997], ["O", 0.3358, 0.1342, 0.965], ["B", 0.0352, 0.3595, 0.7979], ["B", 0.0851, 0.8989, 0.62], ["O", 0.2417, 0.28, 0.6908], ["B", 0.8017, 0.2297, 0.749], ["O", 0.1266, 0.2847, 0.9645], ["O", 0.4303, 0.3903, 0.8914], ["Sr", 0.2227, 0.527, 0.6411], ["B", 0.8097, 0.4493, 0.7362], ["Sr", 0.9923, 0.395, 0.8905], ["O", 0.0801, 0.8877, 0.648], ["Sr", 0.5298, 0.6406, 0.8759], ["B", 0.8597, 0.6379, 0.881], ["O", 0.6518, 0.681, 0.6785], ["O", 0.3804, 0.1787, 0.6085], ["O", 0.7357, 0.6125, 0.7706], ["O", 0.4755, 0.1665, 0.9264], ["O", 0.0192, 0.1816, 0.9236], ["O", 0.8693, 0.6881, 0.9613], ["B", 0.1832, 0.5864, 0.9498], ["O", 0.8811, 0.6423, 0.6088], ["Sr", 0.0977, 0.5819, 0.7127]]}, "structure_after_r2scan": {"lattice_angstrom": [[9.567, 5.524, 0.0], [-9.567, 5.524, 0.0], [0.0, 0.0, 49.094]], "sites_fractional": [["Ga", 0.9999, 0.5025, 0.5702], ["Ga", 0.1667, 0.837, 0.5705], ["Ga", 0.0035, 0.9976, 0.5712], ["Ga", 0.1582, 0.3293, 0.5701], ["Ga", 0.3335, 0.6697, 0.571], ["Ga", 0.3388, 0.1703, 0.5732], ["Ga", 0.4928, 0.5008, 0.573], ["Ga", 0.6649, 0.8328, 0.5724], ["Ga", 0.4982, 0.9974, 0.5716], ["Ga", 0.6628, 0.3274, 0.5717], ["Ga", 0.837, 0.6615, 0.5728], ["Ga", 0.8327, 0.1713, 0.5701], ["N", 0.1676, 0.6703, 0.5583], ["N", 0.3358, 0.0037, 0.5588], ["N", 0.1703, 0.167, 0.5591], ["N", 0.3258, 0.4988, 0.5583], ["N", 0.5005, 0.8331, 0.557], ["N", 0.5021, 0.3381, 0.5594], ["N", 0.6681, 0.6653, 0.5609], ["N", 0.8355, 0.0024, 0.5604], ["N", 0.6635, 0.163, 0.5581], ["N", 0.8283, 0.4929, 0.5584], ["N", 0.9966, 0.8295, 0.5575], ["N", 0.9965, 0.3358, 0.5569], ["Ga", 0.1674, 0.6675, 0.5185], ["Ga", 0.3341, 0.0009, 0.5189], ["Ga", 0.1679, 0.1667, 0.519], ["Ga", 0.3324, 0.5002, 0.5187], ["Ga", 0.5, 0.8335, 0.5182], ["Ga", 0.5003, 0.3342, 0.5192], ["Ga", 0.6671, 0.6663, 0.5198], ["Ga", 0.8335, 0.9999, 0.5192], ["Ga", 0.6658, 0.166, 0.5184], ["Ga", 0.8322, 0.4989, 0.5187], ["Ga", 0.9992, 0.8323, 0.5184], ["Ga", 0.9998, 0.3341, 0.5178], ["N", 0.0, 0.5, 0.5056], ["N", 0.1667, 0.8333, 0.5056], ["N", 0.0, 0.0, 0.5056], ["N", 0.1667, 0.3333, 0.5056], ["N", 0.3333, 0.6667, 0.5056], ["N", 0.3333, 0.1667, 0.5056], ["N", 0.5, 0.5, 0.5056], ["N", 0.6667, 0.8333, 0.5056], ["N", 0.5, 0.0, 0.5056], ["N", 0.6667, 0.3333, 0.5056], ["N", 0.8333, 0.6667, 0.5056], ["N", 0.8333, 0.1667, 0.5056], ["Ga", 0.0, 0.5, 0.4657], ["Ga", 0.1667, 0.8333, 0.4657], ["Ga", 0.0, 0.0, 0.4657], ["Ga", 0.1667, 0.3333, 0.4657], ["Ga", 0.3333, 0.6667, 0.4657], ["Ga", 0.3333, 0.1667, 0.4657], ["Ga", 0.5, 0.5, 0.4657], ["Ga", 0.6667, 0.8333, 0.4657], ["Ga", 0.5, 0.0, 0.4657], ["Ga", 0.6667, 0.3333, 0.4657], ["Ga", 0.8333, 0.6667, 0.4657], ["Ga", 0.8333, 0.1667, 0.4657], ["N", 0.1667, 0.6667, 0.4527], ["N", 0.3333, 1.0, 0.4527], ["N", 0.1667, 0.1667, 0.4527], ["N", 0.3333, 0.5, 0.4527], ["N", 0.5, 0.8333, 0.4527], ["N", 0.5, 0.3333, 0.4527], ["N", 0.6667, 0.6667, 0.4527], ["N", 0.8333, 1.0, 0.4527], ["N", 0.6667, 0.1667, 0.4527], ["N", 0.8333, 0.5, 0.4527], ["N", 0.0, 0.8333, 0.4527], ["N", 1.0, 0.3333, 0.4527], ["Ga", 0.1667, 0.6667, 0.4128], ["Ga", 0.3333, 1.0, 0.4128], ["Ga", 0.1667, 0.1667, 0.4128], ["Ga", 0.3333, 0.5, 0.4128], ["Ga", 0.5, 0.8333, 0.4128], ["Ga", 0.5, 0.3333, 0.4128], ["Ga", 0.6667, 0.6667, 0.4128], ["Ga", 0.8333, 1.0, 0.4128], ["Ga", 0.6667, 0.1667, 0.4128], ["Ga", 0.8333, 0.5, 0.4128], ["Ga", 0.0, 0.8333, 0.4128], ["Ga", 1.0, 0.3333, 0.4128], ["N", 0.0, 0.5, 0.3998], ["N", 0.1667, 0.8333, 0.3998], ["N", 0.0, 0.0, 0.3998], ["N", 0.1667, 0.3333, 0.3998], ["N", 0.3333, 0.6667, 0.3998], ["N", 0.3333, 0.1667, 0.3998], ["N", 0.5, 0.5, 0.3998], ["N", 0.6667, 0.8333, 0.3998], ["N", 0.5, 0.0, 0.3998], ["N", 0.6667, 0.3333, 0.3998], ["N", 0.8333, 0.6667, 0.3998], ["N", 0.8333, 0.1667, 0.3998], ["Ga", 0.0, 0.5, 0.3599], ["Ga", 0.1667, 0.8333, 0.3599], ["Ga", 0.0, 0.0, 0.3599], ["Ga", 0.1667, 0.3333, 0.3599], ["Ga", 0.3333, 0.6667, 0.3599], ["Ga", 0.3333, 0.1667, 0.3599], ["Ga", 0.5, 0.5, 0.3599], ["Ga", 0.6667, 0.8333, 0.3599], ["Ga", 0.5, 0.0, 0.3599], ["Ga", 0.6667, 0.3333, 0.3599], ["Ga", 0.8333, 0.6667, 0.3599], ["Ga", 0.8333, 0.1667, 0.3599], ["N", 0.1667, 0.6667, 0.3469], ["N", 0.3333, 1.0, 0.3469], ["N", 0.1667, 0.1667, 0.3469], ["N", 0.3333, 0.5, 0.3469], ["N", 0.5, 0.8333, 0.3469], ["N", 0.5, 0.3333, 0.3469], ["N", 0.6667, 0.6667, 0.3469], ["N", 0.8333, 1.0, 0.3469], ["N", 0.6667, 0.1667, 0.3469], ["N", 0.8333, 0.5, 0.3469], ["N", 0.0, 0.8333, 0.3469], ["N", 1.0, 0.3333, 0.3469], ["H", 0.3333, 1.0, 0.3261], ["H", 0.1667, 0.1667, 0.3261], ["H", 0.3333, 0.5, 0.3261], ["H", 0.5, 0.8333, 0.3261], ["H", 0.6667, 0.6667, 0.3261], ["H", 0.6667, 0.1667, 0.3261], ["H", 0.8333, 0.5, 0.3261], ["H", 0.0, 0.8333, 0.3261], ["H", 1.0, 0.3333, 0.3261], ["Ga", 0.0079, 0.505, 0.9985], ["Ga", 0.1623, 0.8319, 0.9997], ["Ga", 0.998, 0.0038, 0.0018], ["Ga", 0.1658, 0.3325, 0.0011], ["Ga", 0.3309, 0.6647, 0.9995], ["Ga", 0.3358, 0.1623, 0.0019], ["Ga", 0.5043, 0.4936, 0.9952], ["Ga", 0.668, 0.8341, 0.0005], ["Ga", 0.4956, 1.0, 0.0001], ["Ga", 0.6774, 0.3323, 0.0004], ["Ga", 0.8367, 0.6681, 0.9989], ["Ga", 0.8368, 0.1708, 0.0023], ["N", 0.1681, 0.6699, 0.0137], ["N", 0.329, 0.9931, 0.0142], ["N", 0.1685, 0.1658, 0.0134], ["N", 0.3374, 0.4981, 0.0114], ["N", 0.4999, 0.8332, 0.0117], ["N", 0.5071, 0.3305, 0.0125], ["N", 0.667, 0.6649, 0.0113], ["N", 0.8326, 0.0025, 0.0143], ["N", 0.6667, 0.162, 0.0137], ["N", 0.8402, 0.5043, 0.0125], ["N", 0.9976, 0.8374, 0.0132], ["N", 0.0021, 0.3373, 0.0139], ["Ga", 0.1666, 0.6671, 0.0527], ["Ga", 0.3323, 0.9983, 0.0532], ["Ga", 0.167, 0.1666, 0.0532], ["Ga", 0.335, 0.5, 0.0518], ["Ga", 0.4995, 0.8334, 0.0522], ["Ga", 0.5017, 0.3341, 0.0522], ["Ga", 0.6663, 0.6653, 0.0517], ["Ga", 0.8329, 0.0001, 0.0536], ["Ga", 0.6662, 0.166, 0.0532], ["Ga", 0.835, 0.5011, 0.0523], ["Ga", 0.9997, 0.8335, 0.0528], ["Ga", 0.0007, 0.335, 0.0532], ["N", 0.0, 0.5, 0.0659], ["N", 0.1667, 0.8333, 0.0659], ["N", 0.0, 0.0, 0.0659], ["N", 0.1667, 0.3333, 0.0659], ["N", 0.3333, 0.6667, 0.0659], ["N", 0.3333, 0.1667, 0.0659], ["N", 0.5, 0.5, 0.0659], ["N", 0.6667, 0.8333, 0.0659], ["N", 0.5, 0.0, 0.0659], ["N", 0.6667, 0.3333, 0.0659], ["N", 0.8333, 0.6667, 0.0659], ["N", 0.8333, 0.1667, 0.0659], ["Ga", 0.0, 0.5, 0.1058], ["Ga", 0.1667, 0.8333, 0.1058], ["Ga", 0.0, 0.0, 0.1058], ["Ga", 0.1667, 0.3333, 0.1058], ["Ga", 0.3333, 0.6667, 0.1058], ["Ga", 0.3333, 0.1667, 0.1058], ["Ga", 0.5, 0.5, 0.1058], ["Ga", 0.6667, 0.8333, 0.1058], ["Ga", 0.5, 0.0, 0.1058], ["Ga", 0.6667, 0.3333, 0.1058], ["Ga", 0.8333, 0.6667, 0.1058], ["Ga", 0.8333, 0.1667, 0.1058], ["N", 0.1667, 0.6667, 0.1188], ["N", 0.3333, 1.0, 0.1188], ["N", 0.1667, 0.1667, 0.1188], ["N", 0.3333, 0.5, 0.1188], ["N", 0.5, 0.8333, 0.1188], ["N", 0.5, 0.3333, 0.1188], ["N", 0.6667, 0.6667, 0.1188], ["N", 0.8333, 1.0, 0.1188], ["N", 0.6667, 0.1667, 0.1188], ["N", 0.8333, 0.5, 0.1188], ["N", 0.0, 0.8333, 0.1188], ["N", 1.0, 0.3333, 0.1188], ["Ga", 0.1667, 0.6667, 0.1587], ["Ga", 0.3333, 1.0, 0.1587], ["Ga", 0.1667, 0.1667, 0.1587], ["Ga", 0.3333, 0.5, 0.1587], ["Ga", 0.5, 0.8333, 0.1587], ["Ga", 0.5, 0.3333, 0.1587], ["Ga", 0.6667, 0.6667, 0.1587], ["Ga", 0.8333, 1.0, 0.1587], ["Ga", 0.6667, 0.1667, 0.1587], ["Ga", 0.8333, 0.5, 0.1587], ["Ga", 0.0, 0.8333, 0.1587], ["Ga", 1.0, 0.3333, 0.1587], ["N", 0.0, 0.5, 0.1717], ["N", 0.1667, 0.8333, 0.1717], ["N", 0.0, 0.0, 0.1717], ["N", 0.1667, 0.3333, 0.1717], ["N", 0.3333, 0.6667, 0.1717], ["N", 0.3333, 0.1667, 0.1717], ["N", 0.5, 0.5, 0.1717], ["N", 0.6667, 0.8333, 0.1717], ["N", 0.5, 0.0, 0.1717], ["N", 0.6667, 0.3333, 0.1717], ["N", 0.8333, 0.6667, 0.1717], ["N", 0.8333, 0.1667, 0.1717], ["Ga", 0.0, 0.5, 0.2116], ["Ga", 0.1667, 0.8333, 0.2116], ["Ga", 0.0, 0.0, 0.2116], ["Ga", 0.1667, 0.3333, 0.2116], ["Ga", 0.3333, 0.6667, 0.2116], ["Ga", 0.3333, 0.1667, 0.2116], ["Ga", 0.5, 0.5, 0.2116], ["Ga", 0.6667, 0.8333, 0.2116], ["Ga", 0.5, 0.0, 0.2116], ["Ga", 0.6667, 0.3333, 0.2116], ["Ga", 0.8333, 0.6667, 0.2116], ["Ga", 0.8333, 0.1667, 0.2116], ["N", 0.1667, 0.6667, 0.2246], ["N", 0.3333, 1.0, 0.2246], ["N", 0.1667, 0.1667, 0.2246], ["N", 0.3333, 0.5, 0.2246], ["N", 0.5, 0.8333, 0.2246], ["N", 0.5, 0.3333, 0.2246], ["N", 0.6667, 0.6667, 0.2246], ["N", 0.8333, 1.0, 0.2246], ["N", 0.6667, 0.1667, 0.2246], ["N", 0.8333, 0.5, 0.2246], ["N", 0.0, 0.8333, 0.2246], ["N", 1.0, 0.3333, 0.2246], ["H", 0.3333, 1.0, 0.2454], ["H", 0.1667, 0.1667, 0.2454], ["H", 0.3333, 0.5, 0.2454], ["H", 0.5, 0.8333, 0.2454], ["H", 0.6667, 0.6667, 0.2454], ["H", 0.6667, 0.1667, 0.2454], ["H", 0.8333, 0.5, 0.2454], ["H", 0.0, 0.8333, 0.2454], ["H", 1.0, 0.3333, 0.2454], ["O", 0.4197, 0.7549, 0.9053], ["O", 0.0234, 0.9786, 0.6081], ["O", 0.7972, 0.2664, 0.9227], ["O", 0.6475, 0.8781, 0.7912], ["B", 0.3892, 0.8009, 0.6973], ["B", 0.4335, 0.1155, 0.9516], ["B", 0.9505, 0.1158, 0.8428], ["B", 0.4531, 0.4478, 0.631], ["O", 0.1993, 0.903, 0.7587], ["O", 0.4558, 0.3259, 0.6845], ["O", 0.1223, 0.3854, 0.7206], ["B", 0.2197, 0.8325, 0.7801], ["Sr", 0.3191, 0.9134, 0.6515], ["O", 0.3499, 0.783, 0.7263], ["O", 0.3233, 0.9178, 0.8559], ["Sr", 0.1306, 0.9564, 0.841], ["B", 0.3531, 0.7385, 0.7515], ["B", 0.4996, 0.6249, 0.7464], ["O", 0.7498, 0.3301, 0.9658], ["O", 0.0528, 0.5166, 0.9619], ["O", 0.1235, 0.8214, 0.9631], ["O", 0.959, 0.8316, 0.7677], ["O", 0.5083, 0.5147, 0.7577], ["O", 0.7225, 0.6267, 0.8894], ["O", 0.9624, 0.7822, 0.8772], ["B", 0.999, 0.7459, 0.6639], ["O", 0.5014, 0.9637, 0.6091], ["O", 0.0137, 0.0025, 0.8951], ["O", 0.3972, 0.4293, 0.8399], ["O", 0.8258, 0.8896, 0.681], ["B", 0.9539, 0.0538, 0.9127], ["O", 0.5872, 0.7017, 0.7253], ["O", 0.6633, 0.4362, 0.7434], ["O", 0.1738, 0.8293, 0.8051], ["O", 0.398, 0.644, 0.7575], ["O", 0.8325, 0.4365, 0.7123], ["Sr", 0.0622, 0.9753, 0.7028], ["O", 0.2826, 0.0826, 0.6791], ["O", 0.5509, 0.4041, 0.6309], ["Sr", 0.3158, 0.2928, 0.9339], ["O", 0.4809, 0.1823, 0.6513], ["Sr", 0.7556, 0.0748, 0.686], ["B", 0.3695, 0.3934, 0.683], ["O", 0.9989, 0.8274, 0.925], ["O", 0.0855, 0.2847, 0.6055], ["O", 0.6167, 0.8283, 0.6085], ["O", 0.4205, 0.5091, 0.7016], ["B", 0.9878, 0.8644, 0.8997], ["O", 0.9528, 0.2034, 0.8591], ["O", 0.505, 0.7554, 0.8325], ["O", 0.2826, 0.2107, 0.8502], ["O", 0.6961, 0.8683, 0.9631], ["O", 0.3692, 0.4346, 0.6531], ["B", 0.9761, 0.2738, 0.6214], ["O", 0.951, 0.0283, 0.8259], ["Sr", 0.8802, 0.0202, 0.7752], ["O", 0.8195, 0.9632, 0.9226], ["B", 0.9672, 0.6056, 0.6203], ["O", 0.7372, 0.2365, 0.6512], ["O", 0.2925, 0.7003, 0.6805], ["O", 0.8393, 0.2257, 0.6087], ["O", 0.2945, 0.7631, 0.7742], ["O", 0.5132, 0.4603, 0.9596], ["B", 0.7758, 0.7559, 0.6755], ["O", 0.0136, 0.5234, 0.6077], ["Sr", 0.129, 0.1598, 0.6457], ["O", 0.7781, 0.1268, 0.7415], ["B", 0.9983, 0.7743, 0.9508], ["B", 0.2876, 0.6504, 0.901], ["B", 0.6394, 0.5245, 0.7576], ["O", 0.0005, 0.2931, 0.6477], ["B", 0.3603, 0.3423, 0.8636], ["O", 0.6367, 0.2645, 0.6098], ["O", 0.3629, 0.7172, 0.6086], ["O", 0.3078, 0.6581, 0.9628], ["B", 0.8175, 0.9459, 0.9509], ["Sr", 0.2523, 0.6854, 0.8322], ["O", 0.4992, 0.9189, 0.6887], ["B", 0.4029, 0.1949, 0.6727], ["Sr", 0.6871, 0.4399, 0.9269], ["O", 0.9143, 0.6093, 0.7485], ["O", 0.0229, 0.2743, 0.7825], ["O", 0.0702, 0.7721, 0.6884], ["Sr", 0.5799, 0.9959, 0.921], ["O", 0.2833, 0.2624, 0.801], ["O", 0.8479, 0.6918, 0.6666], ["O", 0.2443, 0.5849, 0.8761], ["B", 0.8764, 0.6891, 0.7628], ["B", 0.7317, 0.2381, 0.6249], ["O", 0.0124, 0.6379, 0.647], ["O", 0.9514, 0.0309, 0.9632], ["B", 0.809, 0.2724, 0.9496], ["B", 0.0027, 0.1896, 0.9533], ["B", 0.0954, 0.9362, 0.7602], ["O", 0.1812, 0.5868, 0.9214], ["O", 0.9955, 0.1567, 0.6989], ["B", 0.3184, 0.2993, 0.8259], ["O", 0.0632, 0.4691, 0.8143], ["B", 0.4991, 0.2561, 0.6258], ["B", 0.4489, 0.9826, 0.8642], ["O", 0.5725, 0.0431, 0.8722], ["O", 0.8779, 0.5353, 0.8869], ["Sr", 0.7127, 0.4348, 0.6714], ["O", 0.1585, 0.8572, 0.6076], ["Sr", 0.2478, 0.3214, 0.7562], ["O", 0.107, 0.0571, 0.7522], ["O", 0.8744, 0.1999, 0.9627], ["B", 0.5779, 0.8167, 0.8118], ["O", 0.4264, 0.4942, 0.6077], ["O", 0.8256, 0.3619, 0.7587], ["O", 0.4885, 0.0366, 0.9634], ["B", 0.108, 0.2848, 0.7032], ["B", 0.4977, 0.836, 0.6098], ["B", 0.5492, 0.6239, 0.7012], ["O", 0.3335, 0.1346, 0.9651], ["B", 0.0395, 0.3716, 0.7985], ["B", 0.0719, 0.8972, 0.6197], ["O", 0.2259, 0.2953, 0.6888], ["B", 0.8053, 0.2462, 0.7488], ["O", 0.1291, 0.2854, 0.9646], ["O", 0.393, 0.383, 0.8887], ["Sr", 0.2115, 0.5392, 0.6425], ["B", 0.8053, 0.4606, 0.7384], ["Sr", 0.9911, 0.4014, 0.8908], ["O", 0.0597, 0.8842, 0.6476], ["Sr", 0.519, 0.6389, 0.8769], ["B", 0.8463, 0.636, 0.884], ["O", 0.6343, 0.6511, 0.6796], ["O", 0.3723, 0.186, 0.6103], ["O", 0.7411, 0.6385, 0.7715], ["O", 0.4783, 0.174, 0.927], ["O", 0.0226, 0.1856, 0.9234], ["O", 0.8683, 0.6837, 0.9614], ["B", 0.1824, 0.591, 0.95], ["O", 0.8806, 0.6463, 0.6087], ["Sr", 0.086, 0.5922, 0.7134]]}, "definitions": "The barrier for holes is the channel's valence edge less the insulator's, and that for electrons is the insulator's conduction edge less the channel's. By our own rule, the glass's valence edge passes over one filled level for every 20 anions, which in oxides usually puts it 0.2 to 0.7 eV under the highest, and with nitrogen can put it further. Its conduction edge passes over up to as many empty levels that are spread over fewer than ten atoms.", "run_times": ["r²SCAN and HSE06 on the channel's crystal (4 atoms): 11 s on 16 vCPUs (Intel Xeon).", "melt, quench and vibrations of the glass with PET-MAD, 6 runs (122 atoms): 3,415 to 3,608 s each on 4 vCPUs (AMD EPYC).", "r²SCAN relaxation of the glass in the DFT code, 6 runs (122 atoms): 306 to 1,105 s each on 16 vCPUs (AMD EPYC, Intel Xeon).", "levels of the glass in the DFT code, once with HSE06 and twice with dielectric-dependent PBE0, 6 runs (122 atoms): 267 to 363 s each on 16 vCPUs (AMD EPYC).", "melt and quench of the insulator on the channel with PET-MAD, 10 runs (304 atoms): 1,252 to 2,907 s each on 16 vCPUs (AMD EPYC).", "r²SCAN relaxation of the stack in the DFT code, 10 runs (394 atoms): 636 to 1,874 s each on 16 vCPUs (Intel Xeon)."]}